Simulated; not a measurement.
{"material": "amorphous SiO₂/largely crystalline HfO₂ with an oxide layer of 75% Zr and 25% Y", "family": "dipole layers between amorphous silica and largely crystalline hafnia", "design": {"dopant": "Y", "codopant": "Zr", "share": 75}, "added_cations_1e14_per_cm2": {"Y": 1.81, "Zr": 5.44}, "method": "Learned potentials made this structure. NEP89 quenched the two films, and PET-MAD relaxed them, and then, with every mass set to 25 u, melted the middle of the stack at 5000 K, held it at 3200 K for 4.5 ps, cooled it to 1400 K in 9 ps and then to 100 K, and relaxed it. r²SCAN at 500 eV (PAW, Γ point, dipole correction) then relaxed it for up to 12 steps, towards 0.12 eV/Å. Atoms tagged 0 stayed where the potentials put them, and those tagged 2 moved as one body. The undoped stacks' and crystalline oxides' values were calculated beforehand in the DFT code, with the same PAW files. A threshold shift is the vacuum step of a blank, which is the same stack with a layer of HfO₂, less this stack's.", "check_against_measurements": "This method missed its check: for six elements, differences between mean shifts were 0.32 V off, where 0.25 was allowed and predicting no change gives 0.44. That supports a large change's direction, and not its size. The other quantities are unchecked. Measured with Y alone, in other stacks: −0.14 V for 0.1 nm of its oxide, and −0.22 V for 0.7 nm (Zheng et al., IEEE Transactions on Electron Devices, 2022). No measured shift was compared for Zr.", "limits": "There is no silicon channel, gate metal or fixed charge, and the layer was put at the interface by hand. The potentials have no explicit long-range electrostatics. PET-MAD's energies favour large dipoles more than r²SCAN's do, so it probably exaggerates differences between layers. The slab's free faces can set its gap. The melt's height is fixed by an assumed volume for each oxide, which the added thickness mostly repeats.", "note": "This is one small glass. Its step scatters from glass to glass by 0.6 to 1.2 V, depending on the layer, so only the mean of many is a prediction. A state's shares are as the DFT code divides it among the atoms, and another division would give other shares.", "zero_of_the_shifts": "The blank only adds HfO₂ to HfO₂, which should shift nothing, yet its vacuum step lies 0.26 ± 0.05 V from that of the stack with no layer, for an unknown cause. So the zero of these shifts is unsure by about that much, and those from the blank were mostly more negative than the measured ones. This layer's mean shift is negative from the blank and positive from the stack with no layer, so the calculation doesn't show which way it moves a threshold.", "threshold_shift_of_all_cells_V": {"mean": -0.12, "standard_error": 0.061, "cells": 127, "mean_from_the_stack_with_no_layer": 0.141}, "r2SCAN": {"vacuum_step_hafnia_less_silica_eV": -2.709, "slab_gap_eV": 4.003, "highest_filled_state_shares": {"Si": 0.04, "O": 0.96, "Hf": 0.0, "Zr": 0.0, "Y": 0.0}, "lowest_empty_state_shares": {"Si": 0.0, "O": 0.4, "Hf": 0.6, "Zr": 0.0, "Y": 0.0}, "threshold_shift_V": 0.404, "largest_force_left_eV_per_angstrom": 0.106, "dopants": {"Y": {"effective_coordination_number": 5.64, "oxygen_bond_angstrom": 2.317, "share_of_its_oxygens_on_Si": 0.64, "share_of_its_oxygens_on_Hf": 0.45}, "Zr": {"effective_coordination_number": 4.81, "oxygen_bond_angstrom": 2.056, "share_of_its_oxygens_on_Si": 0.61, "share_of_its_oxygens_on_Hf": 0.35}}, "Si_O_Si_bridges": 38, "oxygens_on_one_Si": 20, "O_O_bonds": 0}, "structure_from_the_learned_potentials": {"cell_angstrom": [10.5, 10.5, 29.0], "elements": "Si O Si Si Si O O Si O O Si O O O O O Si O Si O O O O Si O Si Si O O O O Si O O O Si Si Si O O O Si Si Si Si O Si O O O O O O Si O O Si O O O O O O O O O Si O O Si O O Hf Hf O O O O Hf O Hf O O O O O O O Hf O O O O Hf Hf O O O Hf Hf O O Hf Hf O O O Hf O O O O O O O Hf Hf O Hf O O O O O O O O Hf O Hf O Hf Hf O O Hf O Hf O Hf O Hf Hf O Zr O O O O O Zr Zr Zr O O Y O Zr O O O O O Y O O Zr", "tags": "00010100000110000111010101100011010000111011011010101100001101001110101121222121112211121121222212212221221122112221221111221112121121122122111111111111111111111111111", "positions_angstrom": [[4.517, 4.554, 6.051], [3.075, 4.313, 6.744], [4.161, 9.939, 6.068], [7.715, 7.775, 13.029], [8.043, 7.101, 6.134], [4.321, 0.735, 10.052], [4.951, 3.144, 5.394], [3.866, 0.668, 8.549], [1.1, 3.578, 8.411], [8.564, 9.489, 8.5], [5.426, 1.963, 6.411], [7.727, 9.487, 13.38], [4.391, 8.829, 13.555], [9.339, 2.092, 8.139], [1.422, 2.11, 6.304], [8.844, 5.83, 5.537], [1.598, 0.598, 6.884], [9.105, 5.022, 18.072], [0.74, 0.265, 11.675], [7.919, 9.836, 10.848], [9.036, 8.365, 6.196], [4.362, 6.31, 11.936], [6.899, 2.22, 6.977], [0.576, 8.073, 15.479], [2.257, 0.732, 8.363], [5.408, 7.055, 10.933], [9.246, 9.551, 9.96], [7.51, 6.721, 7.631], [4.508, 1.939, 7.765], [8.569, 0.456, 6.242], [9.967, 8.153, 10.375], [10.46, 8.002, 11.931], [5.689, 4.797, 7.158], [5.442, 4.613, 18.544], [2.621, 10.382, 5.849], [6.006, 6.187, 7.93], [9.541, 4.578, 6.253], [8.461, 1.982, 6.758], [4.713, 8.492, 10.638], [5.749, 6.237, 9.548], [0.006, 9.558, 12.525], [9.264, 9.726, 7.032], [5.376, 1.661, 16.445], [8.381, 4.022, 14.191], [1.624, 3.633, 6.858], [1.391, 7.305, 12.089], [7.47, 0.15, 12.157], [5.227, 0.574, 5.596], [9.695, 3.314, 10.36], [0.638, 4.596, 5.993], [0.403, 1.777, 12.204], [5.017, 7.252, 7.209], [9.213, 7.274, 12.679], [9.891, 2.415, 16.207], [9.304, 4.631, 7.886], [4.519, 5.859, 5.06], [5.155, 7.275, 5.583], [0.322, 10.137, 7.077], [3.719, 4.283, 16.421], [5.935, 0.511, 12.324], [6.736, 7.377, 5.199], [9.502, 8.246, 15.061], [4.384, 8.617, 5.162], [4.37, 9.854, 7.708], [1.911, 2.535, 18.4], [8.683, 2.694, 15.166], [9.541, 2.593, 11.822], [8.979, 3.137, 5.736], [2.309, 0.005, 11.832], [10.008, 3.449, 8.771], [2.309, 5.405, 14.081], [9.224, 3.808, 12.83], [3.716, 2.858, 22.42], [1.985, 6.444, 19.835], [8.959, 1.447, 21.934], [3.718, 1.486, 23.894], [1.969, 3.976, 22.118], [5.543, 10.067, 18.452], [0.217, 2.862, 22.415], [7.255, 2.53, 19.726], [5.464, 1.068, 19.819], [0.572, 6.596, 16.149], [5.464, 1.448, 21.934], [3.714, 6.746, 23.865], [3.736, 7.749, 20.298], [0.177, 7.835, 20.258], [7.306, 0.025, 20.112], [1.971, 9.233, 22.106], [5.46, 6.259, 19.838], [5.434, 7.565, 18.358], [7.216, 4.306, 23.938], [0.245, 5.288, 20.065], [3.713, 4.304, 23.94], [0.22, 8.116, 22.386], [5.464, 5.454, 23.504], [8.965, 3.973, 22.123], [0.234, 0.096, 19.936], [3.722, 9.542, 23.924], [8.969, 0.192, 23.512], [0.3, 9.082, 18.591], [5.464, 3.974, 22.128], [0.218, 4.306, 23.933], [7.219, 8.113, 22.39], [3.624, 3.759, 18.531], [0.216, 6.746, 23.858], [5.462, 6.701, 21.912], [3.763, 2.539, 20.272], [9.018, 6.399, 19.804], [5.474, 9.231, 22.109], [1.969, 6.706, 21.908], [3.73, 10.466, 20.126], [1.996, 7.83, 18.417], [7.214, 1.488, 23.895], [0.221, 9.544, 23.924], [0.218, 1.487, 23.885], [8.935, 1.155, 19.69], [3.72, 8.114, 22.388], [7.214, 6.746, 23.867], [7.303, 3.98, 18.201], [6.913, 5.605, 16.708], [8.889, 10.223, 18.106], [0.025, 2.612, 20.224], [8.96, 6.702, 21.909], [7.223, 9.543, 23.929], [0.569, 9.222, 16.609], [4.851, 1.949, 18.048], [1.914, 5.069, 18.142], [1.968, 5.454, 23.497], [9.085, 7.648, 18.171], [7.214, 2.86, 22.421], [3.986, 1.441, 15.654], [7.2, 8.97, 18.603], [8.966, 5.454, 23.499], [3.62, 5.239, 20.003], [7.299, 7.77, 20.24], [5.471, 0.192, 23.513], [1.972, 1.45, 21.933], [0.281, 3.848, 18.627], [8.969, 9.231, 22.107], [1.972, 0.192, 23.51], [7.234, 8.542, 16.526], [2.064, 1.133, 19.829], [3.785, 8.98, 18.61], [0.024, 1.019, 15.79], [1.88, 5.022, 15.901], [9.058, 5.245, 14.978], [0.496, 3.599, 16.351], [2.135, 10.356, 18.187], [3.916, 9.109, 16.509], [6.238, 3.106, 16.444], [5.562, 4.886, 15.47], [3.036, 7.071, 13.233], [4.283, 10.107, 11.653], [1.838, 8.45, 14.574], [6.477, 0.542, 16.017], [8.501, 10.22, 15.674], [9.246, 2.433, 17.788], [8.555, 6.734, 16.172], [6.785, 4.237, 14.016], [7.1, 7.183, 14.413], [6.784, 7.374, 11.774], [7.335, 5.265, 19.881], [4.48, 6.63, 15.109], [2.312, 0.048, 15.901], [10.422, 0.176, 10.23], [8.354, 1.508, 12.157], [5.339, 8.422, 15.286]]}, "structure_after_r2SCAN": {"cell_angstrom": [10.5, 10.5, 29.0], "elements": "Si O Si Si Si O O Si O O Si O O O O O Si O Si O O O O Si O Si Si O O O O Si O O O Si Si Si O O O Si Si Si Si O Si O O O O O O Si O O Si O O O O O O O O O Si O O Si O O Hf Hf O O O O Hf O Hf O O O O O O O Hf O O O O Hf Hf O O O Hf Hf O O Hf Hf O O O Hf O O O O O O O Hf Hf O Hf O O O O O O O O Hf O Hf O Hf Hf O O Hf O Hf O Hf O Hf Hf O Zr O O O O O Zr Zr Zr O O Y O Zr O O O O O Y O O Zr", "tags": "00010100000110000111010101100011010000111011011010101100001101001110101121222121112211121121222212212221221122112221221111221112121121122122111111111111111111111111111", "positions_angstrom": [[4.517, 4.554, 6.051], [3.075, 4.313, 6.744], [4.161, 9.939, 6.068], [7.699, 7.718, 12.989], [8.043, 7.101, 6.134], [4.313, 0.689, 10.06], [4.951, 3.144, 5.394], [3.866, 0.668, 8.549], [1.1, 3.578, 8.411], [8.564, 9.489, 8.5], [5.426, 1.963, 6.411], [7.715, 9.416, 13.366], [4.356, 8.734, 13.537], [9.339, 2.092, 8.139], [1.422, 2.11, 6.304], [8.844, 5.83, 5.537], [1.598, 0.598, 6.884], [9.092, 4.859, 18.034], [0.715, 0.23, 11.678], [7.911, 9.77, 10.848], [9.036, 8.365, 6.196], [4.356, 6.208, 11.92], [6.899, 2.22, 6.977], [0.552, 7.935, 15.432], [2.257, 0.732, 8.363], [5.366, 7.002, 10.921], [9.241, 9.528, 9.95], [7.51, 6.721, 7.631], [4.508, 1.939, 7.765], [8.569, 0.456, 6.242], [9.975, 8.129, 10.331], [10.446, 7.952, 11.885], [5.689, 4.797, 7.158], [5.42, 4.457, 18.484], [2.621, 10.382, 5.849], [6.006, 6.187, 7.93], [9.541, 4.578, 6.253], [8.461, 1.982, 6.758], [4.614, 8.415, 10.643], [5.737, 6.206, 9.542], [-0.004, 9.497, 12.509], [9.264, 9.726, 7.032], [5.365, 1.516, 16.391], [8.343, 3.909, 14.155], [1.624, 3.633, 6.858], [1.372, 7.241, 12.041], [7.448, 0.087, 12.146], [5.227, 0.574, 5.596], [9.692, 3.28, 10.354], [0.638, 4.596, 5.993], [0.359, 1.73, 12.223], [5.017, 7.252, 7.209], [9.19, 7.22, 12.614], [9.883, 2.28, 16.131], [9.304, 4.631, 7.886], [4.519, 5.859, 5.06], [5.155, 7.275, 5.583], [0.322, 10.137, 7.077], [3.691, 4.141, 16.366], [5.91, 0.424, 12.333], [6.736, 7.377, 5.199], [9.482, 8.121, 15.015], [4.384, 8.617, 5.162], [4.37, 9.854, 7.708], [1.899, 2.377, 18.348], [8.668, 2.571, 15.103], [9.508, 2.54, 11.792], [8.979, 3.137, 5.736], [2.284, -0.017, 11.868], [10.008, 3.449, 8.771], [2.274, 5.309, 14.039], [9.174, 3.753, 12.789], [3.707, 2.649, 22.358], [1.967, 6.269, 19.765], [8.95, 1.238, 21.872], [3.709, 1.277, 23.832], [1.96, 3.767, 22.055], [5.533, 9.912, 18.404], [0.208, 2.652, 22.353], [7.239, 2.356, 19.654], [5.451, 0.906, 19.756], [0.54, 6.47, 16.12], [5.456, 1.238, 21.872], [3.705, 6.537, 23.803], [3.725, 7.562, 20.237], [0.162, 7.654, 20.192], [7.3, -0.152, 20.068], [1.962, 9.024, 22.044], [5.437, 6.085, 19.774], [5.422, 7.406, 18.311], [7.208, 4.097, 23.876], [0.231, 5.108, 20.019], [3.704, 4.095, 23.878], [0.211, 7.907, 22.324], [5.456, 5.245, 23.442], [8.956, 3.764, 22.061], [0.223, -0.083, 19.88], [3.713, 9.333, 23.862], [8.96, -0.018, 23.45], [0.286, 8.914, 18.532], [5.455, 3.765, 22.066], [0.21, 4.097, 23.87], [7.21, 7.904, 22.328], [3.606, 3.6, 18.467], [0.207, 6.537, 23.796], [5.453, 6.492, 21.85], [3.758, 2.361, 20.21], [9.001, 6.221, 19.737], [5.465, 9.022, 22.047], [1.96, 6.497, 21.846], [3.716, 10.293, 20.074], [1.986, 7.668, 18.359], [7.205, 1.279, 23.833], [0.212, 9.334, 23.862], [0.209, 1.278, 23.823], [8.92, 0.975, 19.627], [3.712, 7.904, 22.325], [7.205, 6.537, 23.804], [7.283, 3.825, 18.138], [6.886, 5.464, 16.66], [8.876, 10.068, 18.058], [0.011, 2.43, 20.164], [8.952, 6.493, 21.846], [7.214, 9.334, 23.867], [0.555, 9.087, 16.558], [4.827, 1.785, 17.987], [1.89, 4.914, 18.086], [1.959, 5.245, 23.434], [9.06, 7.492, 18.115], [7.205, 2.651, 22.359], [3.986, 1.297, 15.581], [7.183, 8.81, 18.558], [8.957, 5.245, 23.436], [3.595, 5.059, 19.948], [7.289, 7.591, 20.185], [5.462, -0.017, 23.451], [1.963, 1.24, 21.87], [0.264, 3.681, 18.575], [8.96, 9.022, 22.044], [1.963, -0.017, 23.448], [7.209, 8.413, 16.485], [2.051, 0.964, 19.762], [3.775, 8.822, 18.56], [0.001, 0.879, 15.71], [1.857, 4.899, 15.848], [9.03, 5.119, 14.956], [0.492, 3.456, 16.284], [2.126, 10.197, 18.137], [3.903, 8.964, 16.473], [6.218, 2.963, 16.403], [5.52, 4.75, 15.422], [3.008, 6.965, 13.179], [4.25, 10.054, 11.645], [1.824, 8.306, 14.544], [6.473, 0.404, 15.988], [8.497, 10.092, 15.637], [9.245, 2.276, 17.709], [8.516, 6.608, 16.121], [6.747, 4.107, 13.988], [7.095, 7.088, 14.362], [6.733, 7.357, 11.757], [7.312, 5.094, 19.819], [4.475, 6.507, 15.066], [2.323, -0.104, 15.846], [10.404, 0.159, 10.236], [8.317, 1.453, 12.125], [5.33, 8.296, 15.236]]}, "run_times": ["melt and quench of 2 cells with the learned potential PET-MAD, 64 runs (167 atoms): 2,131 to 6,857 s each on 4 vCPUs (AMD EPYC, Intel Xeon).", "r²SCAN relaxation, 127 runs (167 atoms): 118 to 1,053 s each on 16 vCPUs (AMD EPYC, Intel Xeon).", "HSE06 single point, 4 runs (167 atoms): 379 to 1,100 s each on 16 vCPUs (AMD EPYC)."]}